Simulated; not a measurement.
{"formula": "YMgAlS4", "space_group": "Imma", "property": "band gap", "method": {"name": "HSE06, without phonons or spin–orbit coupling, but for the values that name the coupling", "program": "dft", "known_error": "In our tests on 150 semiconductors to which it gave 1 to 4 eV, HSE06 missed the measured gap by 0.3 eV on average, and was up to about 1 eV too narrow in ionic ones."}, "values": {"band_gap_eV": 2.14, "gap_type": "direct", "valence_top_at": "Γ", "conduction_bottom_at": "Γ", "least_direct_gap_eV": 2.14, "band_gap_with_spin_orbit_eV": 2.12}, "structure": {"cell": {"a": 7.511, "b": 7.547, "c": 10.607}, "sites": [["Y", "4a", 0, 0, 0], ["Mg", "4c", 0.25, 0.25, 0.25], ["Al", "4e", 0, 0.25, 0.6297], ["S", "8h", 0, 0.0063, 0.2549], ["S", "8i", 0.2427, 0.25, 0.4975]], "relaxed_in": "r²SCAN", "starting_structure": "a calculated one from the Alexandria database"}, "ground_state": {"method": "r²SCAN", "program": "dft", "energy_above_hull_meV_per_atom": 63, "band_gap_eV": 1.64, "magnetic_order": "none"}, "notes_on_the_results": {"notes": ["The gap with spin–orbit coupling is HSE06's, less the 0.02 eV that the coupling takes from the gap in r²SCAN on this structure."]}, "run_times": {"this_property": ["HSE06 single point with band energies (14 atoms, 3×3×3 k-mesh, bands at 4 k-points): 13 s on 16 vCPUs (AMD EPYC).", "r²SCAN+SOC single point with band energies (14 atoms, 3×3×3 k-mesh, with a search for the band edges over many further k-points): 9 s on 16 vCPUs (AMD EPYC).", "Together these used 5.9 vCPU-minutes.", "Of these, the runs added for a study of the band edges with spin–orbit coupling (methods run: r²SCAN+SOC) used 2.4 vCPU-minutes.", "A calculation may also rest on runs that weren't added for it."]}}